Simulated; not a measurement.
{"film": "amorphous InGaZnO₄ of low density (4.75 g/cm³)", "defect": "an oxygen vacancy", "method": "Plane-wave PAW DFT in VASP 6.6.1, with the potentials In_d, Ga_d_GW, Zn, O and H, at 450 eV, in a periodic amorphous cell of about 72 metal atoms, made self-consistent at the one k-point (¼, ¼, ¼). Each run begins with a rough one in PBEsol, which in a charged cell gives a BRMIX warning, as it starts from neutral atoms. Every run is a single point at a structure that r²SCAN relaxed in our DFT code, in a cell that a learned potential had quenched. A defect's structure is a minimum from a search about one site. It needn't be the lowest there, nor its charge the stable one. The cell has one defect for about 100 O, and a uniform background cancels any charge. Its O are matched to the perfect film's by the least movement, which also names any vacant site, and a distance from the defect is from the nearest of that site and its H. The O K edge is the absorption of X-rays by one O's 1s electron, in the dipole approximation, as the mean of three polarisations. The cell is made self-consistent, without spin, with a whole 1s electron or half of one taken from that O and from the cell, in the meta-GGA r²SCAN or LAK. With that density held, the empty levels are found at four special k-points. A line's energy is its level, plus the cost in total energy of the whole hole in the same functional, plus one constant for each method, which puts crystalline ZnO's highest peak at 537.6 eV, the median of seven published spectra, which span 1.1 eV. Lines are Gaussians, 1 eV wide at half height, and there are no vibrations or excitations of a second electron. Everything is for 528 to 548 eV. The edge is where the cross-section first reaches 0.25 Mb, the mean energy is weighted by it, and a peak is a maximum that stands out by 3% of the highest. An initial-state shift is the depth of r²SCAN's 1s level with no hole, less the mean in the perfect cell. For that, the levels of the half of the atoms that lie furthest from the defect are aligned with the perfect cell's. The O is the hydroxyl's, or at a vacancy the one within 4 Å whose level the vacancy changes most, up or down. It's compared with the O at the same site of the perfect film. A film's spectrum would be the mean over all its O. In, Ga and Zn count as bonded to O within 2.65, 2.35 and 2.5 Å, and to H within 2.45, 2.2 and 2.25, and H to O within 1.3.", "film's_making": "The film is modelled by 8 cubic, periodic and stoichiometric cells of 168 atoms, with no surface and no hydrogen of their own. A learned potential cooled each from a melt, at 10 K/ps from 1,900 to 700 K, in a swollen box that it then released, which left it less dense, with wider voids. r²SCAN relaxed the cells to zero pressure, though a cube keeps a shear stress of about 1 GPa, and aged them: it put a vacancy (neutral, and +2) or a proton at each O, or a hydride beside each metal atom, relaxed, undid that and relaxed again, and kept any form that was over 0.04 eV lower with no O–O or metal–metal bond. A wider search can still find lower ones. A sputtered or ALD film isn't made so, and its structure may differ.", "known_errors": "At three sites in r²SCAN with a whole hole, a 3×3×3 mesh in place of the four k-points changed the cross-section by 1% on average, and moved the edge and peaks by at most 0.1 eV, though a faint peak can come or go. No larger cell was tried, and no second code has repeated a spectrum.", "lab_check": "Six measured peaks of crystalline β-Ga₂O₃, In₂O₃ and Mg(OH)₂ were compared with our nearest ones. On the scale that we had fixed beforehand, from the highest peaks of ZnO and MgO, r²SCAN's with a whole hole were 1.0 eV off on average, or 30% of the peaks' spacing, which misses our bar of 15%. That matched different peaks of MgO, so after seeing the spectra we set the scale here on ZnO alone. On it the miss is 0.5 eV (15%) with a whole hole in either functional, which is no fresh test. Half a hole does as well on the oxides, but gives no separate first peak in the hydroxide. The heights weren't checked, and we found no measured spectrum of a film like these or of a defect.", "series": "O K edges: oxygen vacancies in amorphous InGaZnO₄ of low density (4.75 g/cm³)", "cell": {"name": "cell 3, site 135", "atoms_with_no_defect": "In24 Ga24 Zn24 O96", "side_Å": 13.65, "film's_density_g/cm³": 4.75}, "charge": "0", "metals_about_the_vacant_site_in_the_perfect_film": "In2Ga", "atoms_within_4_Å_of_the_defect_or_described_below,_by_their_numbers_in_this_cell,_xyz_in_Å": "the vacant site: 0.00 0.00 0.00; In 0: -0.02 -1.34 -1.09; Ga 45: 0.30 -0.38 1.67; In 16: 1.09 1.43 -0.31; O 117: 2.14 -0.15 1.83; O 137: -0.70 0.80 2.64; O 82: 0.35 1.70 -2.28; O 128: 1.05 -2.88 -0.12; O 146: -0.26 -1.98 2.34; O 159: 0.48 2.94 0.89; O 152: -1.58 -2.70 -0.75; O 122: 3.09 1.20 -0.55; O 103: 0.22 -1.34 -3.11; Zn 56: -0.70 -3.24 0.84; In 5: 3.69 -0.67 0.41; In 19: -1.01 2.84 2.46; O 124: 3.32 -1.36 -1.54", "O": "atom 137", "is": "the most changed O within 4 Å", "neighbours_(and_how_many_O_each_metal_has)": "Ga at 1.82 Å (3 O), Zn at 1.94 Å (4 O), In at 2.07 Å (5 O)", "from_the_defect_Å": 2.84, "in_the_perfect_film": "Ga at 1.82 Å (4 O), Zn at 1.92 Å (4 O), In at 2.05 Å (5 O)", "moved_from_there_Å": 0.2, "initial-state_shift_in_r²SCAN_eV": 0.08, "of_which_the_change_from_the_perfect_film_eV": 0.22, "absorption_in_the_perfect_film": {"cross-section_in_Mb_at_every_0.5_eV_from_528_eV": {"r²SCAN, whole hole": "0.00 0.00 0.00 0.00 0.00 0.01 0.05 0.14 0.25 0.37 0.48 0.61 0.71 0.88 1.02 0.99 0.92 0.92 0.95 0.83 0.69 0.69 0.68 0.56 0.49 0.47 0.41 0.38 0.39 0.39 0.40 0.43 0.41 0.40 0.43 0.45 0.43 0.42 0.42 0.42 0.40", "r²SCAN, half a hole": "0.00 0.00 0.00 0.00 0.01 0.03 0.09 0.17 0.24 0.32 0.42 0.51 0.62 0.78 0.90 0.92 0.94 1.09 1.14 0.99 0.92 0.93 0.84 0.76 0.73 0.64 0.55 0.51 0.48 0.47 0.50 0.50 0.47 0.51 0.55 0.52 0.49 0.48 0.49 0.48 0.44", "LAK, whole hole": "0.00 0.00 0.00 0.00 0.00 0.02 0.07 0.16 0.27 0.38 0.50 0.64 0.79 0.98 1.01 0.91 0.88 0.90 0.87 0.75 0.67 0.66 0.60 0.49 0.45 0.43 0.39 0.38 0.39 0.39 0.41 0.42 0.41 0.41 0.43 0.44 0.42 0.42 0.41 0.39 0.37"}, "peaks_in_eV_(and_Mb)": {"r²SCAN, whole hole": "535.1 (1.03), 536.9 (0.95), 543.5 (0.43), 545.4 (0.45)", "r²SCAN, half a hole": "536.8 (1.15), 543.2 (0.51), 545.0 (0.55)", "LAK, whole hole": "534.8 (1.02), 545.3 (0.44)"}, "edge_eV": {"r²SCAN, whole hole": 531.98, "r²SCAN, half a hole": 532.05, "LAK, whole hole": 531.9}, "mean_energy_eV": {"r²SCAN, whole hole": 538.88, "r²SCAN, half a hole": 539.24, "LAK, whole hole": 538.79}}, "absorption_with_the_defect": {"cross-section_in_Mb_at_every_0.5_eV_from_528_eV": {"r²SCAN, whole hole": "0.00 0.00 0.00 0.00 0.00 0.01 0.08 0.28 0.49 0.51 0.51 0.55 0.61 0.71 0.83 0.90 0.88 0.87 0.97 0.87 0.64 0.63 0.64 0.51 0.44 0.43 0.41 0.39 0.39 0.39 0.41 0.44 0.43 0.42 0.44 0.49 0.52 0.52 0.51 0.49 0.45", "r²SCAN, half a hole": "0.00 0.00 0.00 0.00 0.01 0.04 0.16 0.37 0.46 0.47 0.51 0.52 0.56 0.66 0.80 0.88 0.89 1.03 1.15 0.99 0.85 0.89 0.77 0.65 0.60 0.56 0.52 0.50 0.46 0.46 0.49 0.50 0.49 0.51 0.55 0.58 0.59 0.58 0.59 0.56 0.49", "LAK, whole hole": "0.00 0.00 0.00 0.00 0.00 0.02 0.10 0.32 0.49 0.50 0.52 0.58 0.67 0.79 0.86 0.84 0.78 0.84 0.92 0.78 0.60 0.60 0.56 0.45 0.41 0.40 0.39 0.38 0.39 0.39 0.40 0.42 0.41 0.42 0.45 0.51 0.53 0.52 0.50 0.47 0.41"}, "peaks_in_eV_(and_Mb)": {"r²SCAN, whole hole": "535.6 (0.90), 537.1 (0.98), 538.8 (0.65), 546.4 (0.53)", "r²SCAN, half a hole": "536.9 (1.15), 547.0 (0.59)", "LAK, whole hole": "535.1 (0.86), 536.9 (0.92), 546.1 (0.53)"}, "edge_eV": {"r²SCAN, whole hole": 531.44, "r²SCAN, half a hole": 531.21, "LAK, whole hole": 531.36}, "mean_energy_eV": {"r²SCAN, whole hole": 539.02, "r²SCAN, half a hole": 539.23, "LAK, whole hole": 538.95}}, "change_from_the_perfect_film_eV": {"edge": {"r²SCAN, whole hole": -0.54, "r²SCAN, half a hole": -0.84, "LAK, whole hole": -0.53}, "mean energy": {"r²SCAN, whole hole": 0.14, "r²SCAN, half a hole": -0.02, "LAK, whole hole": 0.15}}, "run_times": ["r²SCAN ground state, with core levels and field gradients, in VASP, 2 runs (167 to 168 atoms): 891 to 928 s each on 16 vCPUs (AMD EPYC, Intel Xeon).", "r²SCAN single point with a core hole, and its absorption at that density, in VASP, 2 runs (167 to 168 atoms): 1,563 to 1,918 s each on 16 vCPUs (AMD EPYC, Intel Xeon).", "r²SCAN single point with half a core hole, and its absorption at that density, in VASP, 2 runs (167 to 168 atoms): 1,761 to 1,933 s each on 16 vCPUs (AMD EPYC, Intel Xeon).", "LAK single point with a core hole, and its absorption at that density, in VASP, 2 runs (167 to 168 atoms): 2,565 to 2,904 s each on 16 vCPUs (AMD EPYC, Intel Xeon).", "LAK ground state, with core levels and field gradients, in VASP, 2 runs (167 to 168 atoms): 839 to 1,191 s each on 16 vCPUs (AMD EPYC, Intel Xeon)."]}